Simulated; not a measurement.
{"formula": "Mn3IrGe", "space_group": "P2_13", "property": "dilute substitutional solute", "of": {"solute": "B", "on_the_site_of": "Ge"}, "method": {"name": "r²SCAN supercell, relaxed in a fixed cell and corrected for its strain", "program": "dft", "known_error": "In pure non-magnetic metals, plain r²SCAN missed 22 measured heats of solution by 0.13 eV on average and up to 0.5, 32 changes of volume by 0.6 Å³ and up to 3.8, with transition metals' the worst, and 18 bindings with a vacancy by 0.07 eV and up to 0.2, and all three heats at saturation were 0.3 to 0.7 eV too high; no compound was checked; no magnet was checked in this functional."}, "notes": ["The values leave out spin–orbit coupling.", "The remaining notes are on the crystal's structure and ground state.", "A non-collinear magnetic order, of which none was calculated, may be lower.", "r²SCAN can give a metal moments that are too large, or that the real one lacks, and can choose the wrong order.", "r²SCAN's large moments on Mn made several metals' volumes over 5% too large in our tests."], "caution": "The crystal's structure or ground state is in some doubt; see the notes after the results.", "structure": {"cell": {"a": 6.638}, "sites": [["Mn", "12b", 0.0472, 0.1314, 0.7937], ["Ir", "4a", 0.5642, 0.5642, 0.5642], ["Ge", "4a", 0.1891, 0.1891, 0.1891]], "relaxed_in": "r²SCAN", "starting_structure": "a calculated one from the Materials Project"}, "values": {"replaces": "Ge", "heat_of_solution_from_its_element_eV": 0.77, "chemical_potential_of_the_replaced_atom_for_that_heat_from_its_element_eV": -0.21, "heat_of_solution_at_saturation_eV": 1.51, "change_of_volume_Å3_per_solute_atom": -9.5}, "ground_state": {"method": "r²SCAN", "program": "dft", "energy_above_hull_meV_per_atom": 0, "magnetic_order": "ferrimagnetic", "kind_of_order_is_decided_in_this_method": false}, "notes_on_the_results": {"notes": ["One atom of B took the place of one of Ge in a ferrimagnetic supercell of 60 atoms that repeats every 9.3 Å, and the atoms were relaxed in the fixed cell.", "Its heat of solution on Ge is 0.77 eV, counted from α-rhombohedral B (space group R-3m). That is for the growth of the host that favours the solute most, with a chemical potential, counted from the element at 0 K, of −0.21 eV for Ge, in equilibrium with solid Mn₃Ir (structure by analogy). At saturation the heat on Ge is 1.51 eV, with chemical potentials, counted from the elements at 0 K, of −0.74 eV for B and −0.21 eV for Ge, in equilibrium with solid Mn₃Ir (structure by analogy), solid MnIrGe (structure by analogy) and solid MnB from the Materials Project. That heat depends on how stable solid Mn₃Ir and solid MnIrGe really are, for which only a predicted structure was used. The higher the heat at saturation, the less dissolves there. The other elements' sites weren't calculated, and may be cheaper.", "Relaxing moves the nearest atoms: 3 Ir by 0.22 Å inwards on average; 9 Mn by between 0.09 Å inwards and 0.04 Å outwards. The B ends 0.35 Å off the site, and as nearest neighbours has 3 Ir at 2.23 Å and 9 Mn at 2.46 to 2.98 Å. By the cell's stress and the host's bulk modulus, each atom of B would shrink the crystal by 9.5 Å³, or 65% of a mean atom's volume. For the fixed cell's strain, 0.03 eV has been taken off its energy there. For a large misfit, larger cells changed the heats by up to 0.2 eV in our three tests, and may change them by more. The B has next to no moment. It changes the crystal's net moment by +0.59 μB.", "No site between the atoms was calculated, and B usually prefers one in a metal. The cell was relaxed again after the B had been pushed 0.3 Å off its place, so that no symmetry could hold it. That gained no more than 0.02 eV. A lower form may still have been missed. Zero-point motion and the entropy of vibrations are left out.", "The remaining notes are on the crystal's structure and ground state.", "The magnetic order is undecided, since the lowest states are too close to rank with confidence.", "In its magnetic order, a distortion strains the crystal by up to 1.6% and shifts atoms by up to 0.07 Å, which is averaged out in the structure that is given."]}, "run_times": {"this_property": ["Choice of a supercell: 2 s on 16 vCPUs (AMD EPYC).", "r²SCAN single point, 4 runs (spin-polarised): from 3.7 min (20 atoms, 504 k-points) to 16 min (60 atoms, 168 k-points) on 16 vCPUs, summing to 33 min.", "r²SCAN relaxation in a fixed cell, 3 runs (60 atoms, 3×3×3 k-mesh, spin-polarised): from 3.4 min (5 steps) to 7.7 min (7 steps) on 16 vCPUs, summing to 15 min.", "Together these used 13 vCPU-hours.", "Its runs, timed or not, include those on the perfect crystal, but not any shared ones behind its elements' energies and its competing phases."]}}